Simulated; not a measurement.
{"formula": "Fe5Pt4", "space_group": "I4/mmm", "property": "electric field gradients and quadrupole couplings", "method": {"name": "r²SCAN", "program": "dft", "known_error": "These runs use the DFT code's usual PAW data, as the ground state did."}, "notes": ["The gradients are for atoms at rest. Vzz is the tensor's principal value of largest size. A site's number counts its element's sites in the structure's order.", "Spin–orbit coupling is left out, which can move the gradients at and beside Pt. In our tests it moved some heavy elements' by next to nothing, and Bi's in Bi₂Se₃ by over half.", "We haven't compared a gradient at Pt with measurement, so the known error doesn't cover it.", "The gradients are those of the magnetic state, whose order, uneven filling of the orbitals or slight distortion can give a site a gradient or an asymmetry that the structure's symmetry forbids. Where it makes a site's atoms differ, the largest is given.", "The remaining notes are on the crystal's structure and ground state.", "r²SCAN puts the magnetic metals Cr, Fe and Co too low in energy beside many of their compounds, so one that has been made can seem unstable, most of all where that element is among its competing phases.", "r²SCAN can give a metal moments that are too large, or that the real one lacks, and can choose the wrong order."], "caution": "Some of these results are doubtful; see the notes after them.", "structure": {"cell": {"a": 8.21, "c": 3.683}, "sites": [["Fe", "2a", 0, 0, 0], ["Fe", "8h", 0.3328, 0.3328, 0], ["Pt", "8i", 0.321, 0, 0]], "relaxed_in": "r²SCAN", "starting_structure": "a calculated one from the Alexandria database"}, "values": {"sites": {"Fe1": {"Vzz_1e21_V_per_m2": -0.62, "asymmetry": 0.0}, "Fe2": {"Vzz_1e21_V_per_m2": -2.56, "asymmetry": 0.7}, "Pt": {"Vzz_1e21_V_per_m2": 3.2, "asymmetry": 0.85, "Vzz_axis": "at right angles to c (towards a neighbouring Fe)"}}}, "ground_state": {"method": "r²SCAN", "program": "dft", "energy_above_hull_meV_per_atom": 61, "magnetic_order": "ferromagnetic"}, "notes_on_the_results": {"notes": ["By Löwdin's projections in the DFT code, Pt's d orbitals hold 9.08 electrons, and dxy + dx²−y² − (dxz + dyz)/2 − dz² is −0.01, with z along the axis of Vzz. These counts move charge from anions to cations, so they compare only between sites with like neighbours, and to about 0.03 electron. A positive imbalance makes Vzz more positive, but uneven p orbitals, which aren't counted, often outweigh it.", "The gradient at Pt is what is left of large parts that cancel.", "At Fe1 and Fe2, a coarser mesh of k-points may change the gradient by up to a quarter, or by 0.04 × 10²¹ V/m² where it is small.", "Where the asymmetry is near 1, Vzz's sign and axis say little."]}, "run_times": {"this_property": ["r²SCAN single point with electric field gradients (9 atoms, 3,000 k-points, spin-polarised): 2.1 min on 16 vCPUs (Intel Xeon).", "r²SCAN single point with electric field gradients on a coarser k-mesh as a check (9 atoms, 1,536 k-points, spin-polarised): 2.1 min on 4 vCPUs (Intel Xeon).", "r²SCAN single point (9 atoms, 648 k-points, spin-polarised): 79 s on 4 vCPUs (AMD EPYC).", "Together these used 47 vCPU-minutes."]}}